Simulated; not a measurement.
{"formula": "Y5GeSi2", "space_group": "I4/mcm", "property": "Bader charges", "method": {"name": "r²SCAN, with Bader's analysis of an all-electron density by linearised augmented plane waves (LAPW), on the structure that was relaxed by PAW", "program": "The DFT code, after a first analysis in the DFT code", "known_error": "LAPW is used since a first analysis by PAW showed a very flat density between the atoms. There a small change of the density can create, remove or multiply the electrons outside the atoms, and the DFT code warns that even a small error or strain can change an atom's charge by over 1 e. We give no figure for LAPW's own error, and these values are for one functional, one volume and one k-mesh, and for its default basis. A larger basis can still change or remove a faint maximum."}, "notes": ["Sites are numbered by element in the order of the structure's list, and are given only where an element's atoms differ by 0.05 e or more.", "A Bader charge is not an oxidation state: in a salt it's usually smaller, and in an alloy it also counts how the atoms share the space.", "Our own script averages the atoms' charges, and gives any maximum of the density on a bond between two like atoms of a non-metal or metalloid to those atoms.", "Electrons between the atoms, as in an electride, count as an atom's unless the density has a maximum there."], "caution": "The crystal's structure or ground state is in some doubt; see the notes after the results.", "values": {"mean_charges_e": {"Y": 1.37, "Ge": -2.44, "Si": -2.14}, "charges_of_unlike_sites_e": {"Y1": 1.42, "Y2": 1.36}, "mean_basin_volumes_Å3": {"Y": 18.8, "Ge": 38.8, "Si": 30.8}, "electrons_outside_the_atoms_per_formula_unit": 0.14}, "structure": {"cell": {"a": 7.596, "c": 13.589}, "sites": [["Y", "4c", 0, 0, 0], ["Y", "16l", 0.1686, 0.6686, 0.1437], ["Ge", "4a", 0, 0, 0.25], ["Si", "8h", 0.3715, 0.8715, 0]], "relaxed_in": "r²SCAN", "starting_structure": "a calculated one from the Alexandria database"}, "ground_state": {"method": "r²SCAN", "program": "dft", "energy_above_hull_meV_per_atom": 59, "magnetic_order": "ferromagnetic"}, "notes_on_the_results": {"notes": ["The density has maxima away from the nuclei, whose 0.14 electrons per formula unit belong to no atom.", "Those maxima are faint: on the way to a nearby nucleus the density falls by at most 0.54%. The charges of a formula unit's atoms add up to the electrons outside the atoms, and so depend on them too.", "No other run in this record confirms LAPW's figures.", "The LAPW run was spin-polarised, and its cell of 16 atoms ended with an absolute magnetisation of 2.57 μB, for the first analysis's 2.48. Its warning lost_moment compares with the moments that it began with.", "The remaining notes are on the crystal's structure and ground state.", "DFT often gives a metal weak moments that the real one lacks, so this one's may not be real."]}, "run_times": {"this_property": ["r²SCAN single point with Bader charges (16 atoms, 245 k-points, spin-polarised): 51 s on 16 vCPUs (AMD EPYC).", "r²SCAN all-electron LAPW single point with Bader charges (16 atoms, 245 k-points, spin-polarised): 16 min on 4 vCPUs (Intel Xeon).", "Together these used 76 vCPU-minutes."]}}